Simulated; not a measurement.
{"formula": "Ga2AlVO6", "space_group": "C2/c", "property": "band gap and magnetic moments under pressure", "method": {"name": "r²SCAN+U (U = 1 eV on V), from cells of slightly less and more volume with the shape and atoms relaxed, at 0 K", "program": "dft", "known_error": "In our tests of r²SCAN on nine mostly stiff crystals without moments, the gap's dE/d ln V was on average 1.0 eV from the measured one and its dE/dP 7 meV per GPa, though a soft crystal's error per GPa can be many times that, and those tests say nothing of a magnet's slopes."}, "notes": ["The remaining notes are on the crystal's structure and ground state.", "In our tests on oxides, the gap in r²SCAN with a U missed measured ones by 0.5 eV on average, and was about as often too wide as too narrow.", "r²SCAN+U can choose the wrong magnetic order, or give one to a crystal that really has none."], "caution": "Some of these results are doubtful; see the notes after them.", "structure": {"cell": {"a": 9.393, "b": 8.611, "c": 5.131, "beta": 97.61}, "sites": [["Ga", "8f", 0.1886, 0.0963, 0.2981], ["Al", "4e", 0, 0.7685, 0.25], ["V", "4e", 0, 0.4091, 0.25], ["O", "8f", 0.1057, 0.2517, 0.089], ["O", "8f", 0.1121, 0.4044, 0.6277], ["O", "8f", 0.129, 0.0879, 0.6292]], "relaxed_in": "r²SCAN+U (U = 1 eV on V)", "starting_structure": "a calculated one from the Alexandria database"}, "values": {"gap_slope_with_pressure_meV_per_GPa": -1.5, "gap_slope_with_log_volume_eV": 0.29, "least_direct_gap_slope_with_log_volume_eV": 0.29, "log_moment_slope_with_log_volume": 0.25, "hydrostatic_bulk_modulus_GPa": 196}, "ground_state": {"method": "r²SCAN+U", "program": "dft", "energy_above_hull_meV_per_atom": 0, "band_gap_eV": 1.82, "magnetic_order": "antiferromagnetic"}, "notes_on_the_results": {"notes": ["With 2% less and more volume (steps of 0.02 in ln V), and the shape and atoms relaxed, in the same magnetic order, the pressure changes by +4.07 and −3.76 GPa, which is a bulk modulus of 196 GPa. Each 1% of volume changes a by 0.38%, b by 0.34% and c by 0.30%, and the angles too.", "The r²SCAN+U gap changes by −6 meV when squeezed and by +6 meV when stretched, so dE/d ln V is 0.29 eV and dE/dP is −1.5 meV per GPa.", "The gap stays direct, so the least direct gap has nearly the same slope.", "The integral of the spin density's size, which is 0.21 μB per atom, changes by −0.50% when squeezed and by +0.49% when stretched, so d ln m/d ln V is 0.25.", "A slope of under 1 eV in the volume is within the method's error, so even its sign is unsure."]}, "run_times": {"this_property": ["r²SCAN+U relaxation in a fixed cell, 7 runs (20 atoms, 196 k-points, spin-polarised): from 42 s (2 steps) to 1.8 min (3 steps) on 16 vCPUs (AMD EPYC), summing to 11 min.", "r²SCAN+U single point with band energies, 3 runs (20 atoms, 196 k-points, spin-polarised): from 31 s to 67 s (both of those: bands at 60 k-points) on 16 vCPUs (AMD EPYC), summing to 2.4 min.", "Together these used 3.5 vCPU-hours."]}}